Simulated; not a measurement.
{"formula": "CdF2", "space_group": "Fm-3m", "property": "an insulator's onset of absorption, refractive index and limiting solar efficiency", "method": {"name": "an absorption spectrum, starting from the crystal as relaxed in r²SCAN", "program": "dft", "settings": {"gap": "G0W0", "wavelength": 589, "thickness": 500}, "run_in": "r²SCAN", "by_quantity": ["optical gap: r²SCAN with independent particles and G₀W₀'s gap, where absorption reaches 1 per μm; by direct transitions alone, 0.87 eV above the indirect gap", "band gap: G₀W₀ from r²SCAN", "birefringence: r²SCAN with independent particles and G₀W₀'s gap, at 589 nm; in size", "birefringence: r²SCAN with independent particles and G₀W₀'s gap, at long wavelengths; in size", "electronic permittivity: r²SCAN with independent particles and G₀W₀'s gap", "refractive index: r²SCAN with independent particles and G₀W₀'s gap, at 589 nm", "refractive index: r²SCAN with independent particles and G₀W₀'s gap, at long wavelengths"], "in_general": "Direct transitions are summed as independent particles, usually on r²SCAN's bands, and all are moved by one shift, to the chosen method's least direct gap. Excitons, local fields, phonons and spin–orbit coupling are left out. Abbe numbers are typically a quarter too high, and absorption near the edge is often only half the measured. The DFT code gives the shifted dielectric function and the gap's transitions, from few k-points, since it interpolates by k·p theory. Our own scripts work out the absorption, indices, Kane energy and a film's limiting efficiency under NREL's ASTM G173 spectrum.", "caveats": ["A shift to G₀W₀'s gap, with no excitons to draw the absorption back down, tends to make the index and its dispersion too low, most where the gap is wide."]}, "notes": ["A shift to G₀W₀'s gap, with no excitons to draw the absorption back down, tends to make the index and its dispersion too low, most where the gap is wide. Our tests of the index and the Abbe number were with HSE06's gap."], "structure": {"cell": {"a": 5.388}, "sites": [["Cd", "4a", 0, 0, 0], ["F", "8c", 0.25, 0.25, 0.25]], "relaxed_in": "r²SCAN", "starting_structure": "a measured one from the Crystallography Open Database"}, "values": {"photon_energy_at_which_absorption_reaches_1_per_μm_in_eV": "7.32 (by direct transitions alone, 0.87 eV above the indirect gap)", "height_of_the_onset_of_absorption_above_the_band_gap_in_eV": 0.87, "Kane_energy_of_the_transition_across_the_least_direct_gap_in_eV": 0.0, "spread_of_the_onset_of_absorption_between_polarisations_in_eV": 0, "absorption_coefficient_at_589_nm_in_per_μm": 0, "limiting_solar_efficiency_of_a_film_500_nm_thick_in_%": 0, "refractive_index_at_589_nm": 1.56, "refractive_index_at_589_nm_if_that_lies_below_the_direct_gap": 1.56, "long-wave_refractive_index_by_independent_particles": 1.55, "electronic_permittivity_by_independent_particles": 2.4, "birefringence_at_589_nm": 0, "birefringence_at_589_nm_if_that_lies_below_the_direct_gap": 0, "long-wave_birefringence_by_independent_particles": 0, "Abbe_number": 91.1, "band_gap_by_G₀W₀_to_which_the_spectrum_is_moved_in_eV": 6.45}, "notes_on_the_results": {"notes": ["Optical spectrum by independent particles, in the DFT code with r²SCAN, without excitons, local fields, phonons or spin–orbit coupling. Every transition is moved up by 2.86 eV, which makes the least direct gap the same as in G₀W₀ from r²SCAN, 7.16 eV. The band gap in G₀W₀ from r²SCAN is 6.45 eV, and without phonons nothing is absorbed between the two.", "The transition across r²SCAN's least direct gap, at Γ, is forbidden or nearly so: its Kane energy 2|p|²/m is under 0.01 eV. The first one at that point whose mean Kane energy is 1 eV or more lies 0.48 eV higher.", "Averaged over polarisations, absorption reaches 1 per μm (10⁴ cm⁻¹) at 7.32 eV, which is 0.87 eV above the band gap of 6.45 eV, and 10 per μm at 7.75 eV. At 589 nm (2.10 eV) there is none.", "Up to 14 eV, the mean ε₂ has peaks of 1.2 at 10.6 eV and 2.7 at 13.8 eV.", "With the ions held, the mean permittivity is 2.40 in the static limit, for a long-wave index of 1.55. At 589 nm the refractive index is 1.56. The index rises by 0.0061 from 656 to 486 nm, for an Abbe number of 91.1.", "So wide a gap takes little sunlight: a film 500 nm thick would have a limiting efficiency of 0.0%."]}, "run_times": {"this_calculation": ["G₀W₀@r²SCAN quasiparticle energies with their ground state, 6 runs (3 atoms): from 2 s (2×2×2 k-mesh, 106 bands, 100 eV screening cutoff) to 6.9 min (2×2×2 k-mesh, 1,322 bands, 600 eV screening cutoff) on 4 vCPUs (Intel Xeon), summing to 8.1 min.", "r²SCAN single point with band energies (3 atoms, 6×6×6 k-mesh, bands at 13 k-points): 1 s on 4 vCPUs (Intel Xeon).", "r²SCAN single point with independent-particle optics, 2 runs (3 atoms, 432 k-points): 2 s (1 k-point for the optics, 6 empty bands) and 4 s (10 empty bands) on 4 vCPUs (Intel Xeon).", "Together these used 33 vCPU-minutes."]}}